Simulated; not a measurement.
{"formula": "K2IF", "space_group": "P4/nmm", "property": "Bader charges", "method": {"name": "r²SCAN+rVV10, with Bader's analysis of the density", "program": "our DFT code", "known_error": "In our tests on over 100 crystals, our DFT code's and VASP's mean charges of an element differed by 0.01 e in the median, and by about 0.3 e at most, in perchlorates, where our DFT code's match a calculation with all the electrons."}, "notes": ["A Bader charge is not an oxidation state: in a salt it's usually smaller, and in an alloy it also counts how the atoms share the space.", "Our own script averages the atoms' charges, and gives any maximum of the density on a bond between two like atoms of a non-metal or metalloid to those atoms.", "The values leave out spin–orbit coupling.", "The remaining notes are on the crystal's structure and ground state.", "The gap of a halide in r²SCAN+rVV10 is typically 25 to 35% too narrow, by our tests.", "With spin–orbit coupling a gap in r²SCAN+rVV10 is usually too narrow, so it needn't be nearer the real one than the gap without."], "structure": {"origin_choice": 2, "cell": {"a": 4.954, "c": 9.805}, "sites": [["K", "2a", 0.75, 0.25, 0], ["K", "2c", 0.25, 0.25, 0.3346], ["I", "2c", 0.25, 0.25, 0.6948], ["F", "2c", 0.25, 0.25, 0.0814]], "relaxed_in": "r²SCAN+rVV10", "starting_structure": "a calculated one from the Alexandria database"}, "values": {"mean_charges_e": {"K": 0.85, "I": -0.81, "F": -0.88}, "mean_basin_volumes_Å3": {"K": 21.2, "I": 60.0, "F": 17.6}}, "ground_state": {"method": "r²SCAN+rVV10", "program": "our DFT code", "energy_above_hull_meV_per_atom": 3, "magnetic_order": "none"}, "run_times": {"this_property": ["Our DFT code, r²SCAN+rVV10 single point with Bader charges (8 atoms, 192 k-points): 18 s on 4 vCPUs (Intel Xeon)."]}}